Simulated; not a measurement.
{"formula": "HgIn2F2", "space_group": "I4/mmm", "property": "orbital make-up of the electronic states", "method": {"name": "r²SCAN, with Löwdin's projections of the states", "program": "our DFT code", "known_error": "In our tests on 61 crystals, our DFT code and VASP agreed within 0.05 eV on a centre and 1 point on a share nine times in ten, but another choice of orbitals often changes a share by 10 to 60% of itself, and typically moves a centre by 0.1 eV, or by 0.3 for an early metal's d and 0.7 for a metal's p."}, "notes": ["Our DFT code projects the states on free atoms' orbitals, made orthogonal by Löwdin's method, and our own script averages over energy, so counts and shares are approximate.", "A shell's centre is the mean energy of the middle 80% of its filled states, over all its element's atoms, and its marks are the means around their 10% and 90% points. Its count includes its share of the bonds, so a formally empty shell has one too.", "What a shell has below the lowest energy that is counted, as in the 2s bands of N, O and F, is left out, so its count can be short.", "Energies are from the Fermi level, and states are counted down to −12 eV, or −17 for Hg 5d and In 5s. A shell may have gaps between its marks, so its centre is a mean and needn't be a level. Weight in a distant band can pull a mark far out, and the centre too.", "Densities of states are of both spins, and are converged to about 5%, except beside narrow peaks and in dips. Those at the Fermi level are averaged over about 0.1 eV, so beside a steep edge they take in its tail.", "The rest of the states lies in shells that aren't named, such as most elements' outer s, or in no orbital, as between the atoms. Most metals' empty p shells aren't projected on, so their neighbours' counts and shares take in part of that weight.", "These states are calculated without spin–orbit coupling, which would split Hg 5d and In 5p."], "values": {"filled_shells": {"Hg 5d": {"electrons_per_atom": 9.9, "centre_eV": -7.13, "lower_mark_eV": -7.3, "upper_mark_eV": -6.9}, "In 5s": {"electrons_per_atom": 1.6, "centre_eV": -3.74, "lower_mark_eV": -8.0, "upper_mark_eV": -1.3}, "In 5p": {"electrons_per_atom": 1.0, "centre_eV": -4.83, "lower_mark_eV": -7.3, "upper_mark_eV": -1.7}, "F 2p": {"electrons_per_atom": 5.5, "centre_eV": -6.44, "lower_mark_eV": -7.9, "upper_mark_eV": -4.9}}, "states_at_the_fermi_level_per_eV_per_atom": 0.076, "mean_states_per_eV_per_atom_in_ranges_from_the_fermi_level": {"−1.5 to 0 eV": 0.12, "−0.3 to 0 eV": 0.066, "0 to 0.3 eV": 0.1, "0 to 1.5 eV": 0.22}, "shares_at_the_fermi_level_percent": {"In 5p": 44, "In 5s": 23, "F 2p": 6, "the rest": 27}, "states_at_the_fermi_level_per_eV_per_atom_of_its_element": {"Hg 5d": 0.001, "In 5s": 0.043, "In 5p": 0.084, "F 2p": 0.011}}, "structure": {"cell": {"a": 3.917, "c": 13.877}, "sites": [["Hg", "2a", 0, 0, 0], ["In", "4e", 0, 0, 0.3537], ["F", "4d", 0, 0.5, 0.25]], "relaxed_in": "r²SCAN", "starting_structure": "a calculated one from the Alexandria database"}, "ground_state": {"method": "r²SCAN", "program": "our DFT code", "energy_above_hull_meV_per_atom": 36, "magnetic_order": "none"}, "notes_on_the_results": {"notes": ["Within 1.5 eV of the Fermi level the density of states, per eV and atom and averaged over about 0.1 eV, is highest (0.40) at the lower end of that range. Within 1.5 eV of the Fermi level it is lowest (0.054) at −0.40 eV."]}, "run_times": {"this_property": ["Our DFT code, r²SCAN single point with density of states (5 atoms, 10×10×10 k-mesh, 17×17×17 k-mesh for the density of states): 10 s on 16 vCPUs (Intel Xeon)."]}}